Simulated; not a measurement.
{"material": "amorphous Al₃₅Hf₂₄Si₂₄Zr₁₇ oxynitride with 9% N", "family": "amorphous high-κ oxides", "design": {"base": "Al", "second": "Hf", "second_percent": 24, "third": "Zr", "third_percent": 17, "fourth": "Si", "fourth_percent": 24, "nitrogen": 9}, "nominal_atomic_percent": {"Al": 12.74, "Hf": 8.74, "N": 5.72, "O": 57.87, "Si": 8.74, "Zr": 6.19}, "method": "One cell of this glass, which learned potentials quenched from the melt and DFT then relaxed. One cell's values scatter about the glass's. Springs kept the hot anions from pairing. So fast a quench leaves more disorder than a real glass has, and the composition may really crystallise or unmix. VASP then calculated the cells in r²SCAN+rVV10 at one k-point, without spin. A learned potential proposes how the ions follow a strain or a field, and directions in which it slides are pinned. That can leave one cell's modulus a fifth too high. The moduli are Voigt's averages, an upper bound. Neighbours are counted within 1.32 times the cation's usual distance to its three nearest anions, and their means are over the cations. The mean bond length averages each kind of bond's median. The formation energy is from the elements' crystals and molecules, with no correction. The electrons' responses are plain r²SCAN's. The spectrum is of independent electrons on a finer mesh, with the empty bands raised by HSE06's shift. Tauc's line is fitted where α is 30,000 to 200,000 per cm, and no gap is given where it ends well below the cells' lowest transitions. The index is at 633 nm, from ε∞ in a finite field, with that spectrum's dispersion.", "check_against_measurements": {"summary": "Against measurements on dense films and bulk glasses of oxides and oxynitrides, this method's mean error, and its root-mean-square error in a change, were: density 1% low and 5% (45 cases); Young's modulus 18% low and 21% (29 cases); index 1% high and 3% (34 cases); dielectric constant κ 3% low and 37% (76 cases); Tauc gap 13% low and 23% (31 cases, and 1 with no value). Over amorphous materials of all sorts, they were 1% high and 2% for 50 bond lengths, and 1% high and 13% for 53 coordination numbers. No formation energy or thermal conductivity was compared.", "properties": {"density": {"bar": "met", "least_change_taken_as_resolved": "12%"}, "Young's modulus": {"bar": "missed, with an error in a change of 21% (23% among films), against a bar of 11% and 64% for predicting no change", "least_change_taken_as_resolved": "26%"}, "refractive index": {"bar": "missed, with an error in a change of 4.1% among films, against a bar of 3.5% and 19% for predicting no change", "least_change_taken_as_resolved": "7%"}, "dielectric constant κ": {"bar": "missed, with an error in a change of 37% (45% among films), against a bar of 15% and 90% for predicting no change", "least_change_taken_as_resolved": "57%"}, "Tauc gap": {"bar": "missed, with an error in a change of 23%, against a bar of 9% and 39% for predicting no change", "least_change_taken_as_resolved": "26%"}, "mean bond length": {"bar": "missed, with an error in a change of 2.7% among films, against a bar of 2% and 22% for predicting no change", "least_change_taken_as_resolved": "4%"}, "mean coordination number": {"bar": "missed, with an error in a change of 13% (15% among films), against a bar of 10% and 69% for predicting no change", "least_change_taken_as_resolved": "17%"}}}, "atoms_in_the_cell": {"Al": 12, "Hf": 9, "N": 6, "O": 57, "Si": 9, "Zr": 6}, "density_g_per_cm3": 5.351, "youngs_modulus_gpa": 127.007, "mean_coordination": 5.111, "mean_bond_length_angstrom": 1.945, "formation_energy_ev_per_atom": -3.14, "static_dielectric_constant": 13.757, "refractive_index": 1.931, "tauc_gap_ev": 4.666, "bulk_modulus_gpa": 127.745, "shear_modulus_gpa": 47.593, "electronic_dielectric_constant": 3.629, "hse06_gap_between_levels_at_gamma_ev": 4.705, "failures": [], "structure_from_the_learned_potential": {"cubic_cell_side_angstrom": 10.507, "positions_angstrom": {"Al": [[8.295, 1.795, 9.696], [7.058, 7.999, 2.384], [5.837, 4.803, 5.759], [6.701, 2.191, 1.889], [4.801, 3.982, 3.401], [5.351, 0.563, 10.071], [2.528, 3.915, 5.481], [8.598, 0.277, 2.088], [2.398, 0.832, 9.472], [0.564, 1.096, 3.196], [10.365, 10.215, 8.425], [6.04, 7.904, 4.895]], "Hf": [[4.784, 4.228, 0.314], [3.674, 7.302, 6.452], [9.97, 5.748, 1.544], [4.271, 8.923, 2.601], [5.292, 7.392, 9.747], [1.035, 9.488, 0.696], [3.817, 2.756, 7.643], [6.024, 0.468, 4.604], [7.004, 2.42, 7.064]], "N": [[3.877, 0.177, 3.825], [2.582, 8.381, 1.408], [9.869, 2.419, 6.652], [1.322, 4.368, 4.215], [3.553, 3.8, 2.067], [10.317, 6.828, 3.611]], "O": [[9.142, 9.358, 4.327], [6.0, 7.566, 7.935], [10.114, 5.147, 6.119], [7.602, 7.33, 4.123], [3.389, 9.203, 6.623], [7.425, 3.89, 5.668], [2.727, 2.195, 5.925], [4.219, 4.244, 5.007], [10.356, 0.147, 1.927], [7.775, 3.349, 8.946], [0.422, 6.737, 8.068], [9.197, 7.499, 6.167], [5.27, 1.516, 6.426], [1.422, 6.108, 0.249], [2.066, 6.715, 5.411], [5.428, 2.326, 3.292], [0.647, 4.132, 1.649], [7.336, 0.961, 3.061], [1.456, 9.858, 9.269], [3.966, 6.117, 0.558], [9.742, 1.833, 4.004], [3.518, 3.868, 9.421], [2.27, 6.121, 2.731], [8.368, 5.771, 8.017], [8.064, 9.185, 1.496], [5.527, 6.488, 5.905], [6.292, 5.418, 9.802], [4.304, 7.841, 4.309], [10.072, 7.736, 0.79], [8.112, 1.574, 0.888], [1.869, 2.165, 2.898], [6.924, 0.932, 8.891], [6.648, 3.987, 1.598], [4.046, 1.155, 8.981], [2.649, 4.491, 7.115], [8.871, 9.908, 7.477], [1.77, 2.01, 8.336], [3.498, 6.843, 8.483], [1.036, 10.48, 4.412], [7.684, 7.981, 9.675], [4.816, 10.483, 1.249], [6.216, 9.199, 3.468], [5.433, 9.418, 9.444], [9.621, 9.745, 10.013], [7.794, 6.428, 1.844], [6.127, 5.132, 3.697], [5.516, 3.877, 7.334], [0.364, 4.073, 8.734], [9.941, 1.508, 9.099], [5.409, 2.181, 0.536], [6.257, 9.33, 5.971], [7.657, 1.092, 5.711], [8.929, 5.082, 0.011], [2.256, 0.738, 0.719], [0.761, 10.467, 6.883], [8.777, 4.472, 3.074], [5.599, 7.857, 1.375]], "Si": [[8.795, 8.526, 0.15], [7.854, 4.984, 9.333], [1.281, 6.148, 4.116], [2.575, 6.713, 1.227], [9.182, 7.738, 4.539], [9.667, 6.286, 7.157], [0.229, 2.607, 8.097], [7.354, 5.067, 2.621], [1.867, 3.824, 2.633]], "Zr": [[1.82, 5.478, 8.79], [6.92, 9.282, 7.925], [9.462, 3.649, 5.038], [3.745, 1.454, 2.156], [9.679, 0.354, 5.671], [2.59, 0.174, 5.606]]}}, "structure_relaxed_by_dft": {"cubic_cell_side_angstrom": 10.496, "positions_angstrom": {"Al": [[8.296, 1.797, 9.699], [7.049, 7.992, 2.372], [5.849, 4.79, 5.749], [6.694, 2.183, 1.898], [4.799, 3.982, 3.396], [5.343, 0.567, 10.068], [2.528, 3.92, 5.482], [8.599, 0.271, 2.117], [2.398, 0.832, 9.458], [0.563, 1.09, 3.193], [10.348, 10.204, 8.414], [6.036, 7.892, 4.89]], "Hf": [[4.79, 4.231, 0.314], [3.691, 7.297, 6.445], [9.986, 5.745, 1.523], [4.264, 8.908, 2.603], [5.25, 7.392, 9.738], [1.029, 9.479, 0.684], [3.826, 2.752, 7.633], [6.01, 0.463, 4.608], [7.015, 2.419, 7.061]], "N": [[3.88, 0.184, 3.826], [2.591, 8.373, 1.387], [9.852, 2.407, 6.63], [1.315, 4.358, 4.209], [3.546, 3.785, 2.067], [10.302, 6.821, 3.605]], "O": [[9.109, 9.355, 4.281], [5.959, 7.568, 7.921], [10.118, 5.155, 6.106], [7.591, 7.311, 4.115], [3.389, 9.199, 6.624], [7.433, 3.88, 5.653], [2.719, 2.199, 5.917], [4.222, 4.235, 5.007], [10.353, 0.141, 1.922], [7.774, 3.35, 8.945], [0.408, 6.744, 8.083], [9.199, 7.51, 6.152], [5.267, 1.515, 6.434], [1.402, 6.092, 0.265], [2.066, 6.699, 5.422], [5.428, 2.33, 3.293], [0.641, 4.1, 1.64], [7.309, 0.939, 3.062], [1.456, 9.851, 9.25], [3.951, 6.096, 0.566], [9.717, 1.823, 3.981], [3.529, 3.857, 9.413], [2.255, 6.112, 2.734], [8.351, 5.771, 7.995], [8.06, 9.178, 1.495], [5.536, 6.475, 5.895], [6.289, 5.426, 9.793], [4.286, 7.844, 4.332], [10.065, 7.733, 0.784], [8.11, 1.566, 0.901], [1.871, 2.155, 2.907], [6.921, 0.933, 8.893], [6.64, 3.984, 1.594], [4.045, 1.156, 8.976], [2.654, 4.495, 7.115], [8.853, 9.896, 7.469], [1.776, 2.013, 8.322], [3.478, 6.844, 8.488], [1.028, 10.454, 4.403], [7.671, 7.983, 9.657], [4.808, 10.464, 1.255], [6.204, 9.174, 3.464], [5.414, 9.409, 9.45], [9.614, 9.741, 10.004], [7.798, 6.428, 1.839], [6.129, 5.128, 3.694], [5.531, 3.875, 7.329], [0.358, 4.069, 8.716], [9.929, 1.503, 9.076], [5.401, 2.177, 0.541], [6.251, 9.317, 5.96], [7.647, 1.09, 5.704], [8.926, 5.094, 0.005], [2.258, 0.733, 0.719], [0.752, 10.458, 6.876], [8.774, 4.456, 3.064], [5.588, 7.83, 1.375]], "Si": [[8.783, 8.521, 0.146], [7.842, 4.989, 9.32], [1.269, 6.141, 4.127], [2.567, 6.705, 1.233], [9.168, 7.733, 4.519], [9.657, 6.292, 7.146], [0.23, 2.602, 8.075], [7.356, 5.065, 2.614], [1.865, 3.811, 2.626]], "Zr": [[1.812, 5.474, 8.783], [6.89, 9.283, 7.921], [9.47, 3.654, 5.013], [3.74, 1.457, 2.152], [9.657, 0.341, 5.665], [2.574, 0.175, 5.608]]}}, "run_times": ["melt and quench on the learned potential PET-MAD-S 1.6, 6 runs (96 to 104 atoms): 6,034 to 7,169 s each on 4 vCPUs (AMD EPYC).", "r²SCAN+rVV10 relaxation in VASP, 6 runs (96 to 104 atoms): 199 to 692 s each on 16 vCPUs (AMD EPYC, Intel Xeon).", "r²SCAN response to a field in VASP, 4 runs (96 to 99 atoms): 720 to 1,492 s each on 16 vCPUs (AMD EPYC, Intel Xeon).", "r²SCAN+rVV10 force constants in VASP, 4 runs (96 to 99 atoms): 393 to 533 s each on 16 vCPUs (AMD EPYC, Intel Xeon).", "r²SCAN+rVV10 elastic constants in VASP, 6 runs (96 to 104 atoms): 656 to 1,189 s each on 16 vCPUs (AMD EPYC, Intel Xeon).", "HSE06 levels in VASP, 4 runs (96 to 99 atoms): 104 to 183 s each on 16 vCPUs (AMD EPYC, Intel Xeon).", "r²SCAN optical spectrum in VASP, 4 runs (96 to 99 atoms): 379 to 700 s each on 16 vCPUs (AMD EPYC, Intel Xeon)."]}